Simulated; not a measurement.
{"material": "AlAs₀.₉₃₇₅P₀.₀₆₂₅/Ge on GaAs(110)", "family": "junctions between semiconductors of different families", "design": {"substrate": "GaAs", "face": "110", "first": "AlAs0.9375P0.0625", "second": "Ge"}, "junction": "AlAs₀.₉₃₇₅P₀.₀₆₂₅/Ge on GaAs(110)", "substrate": "GaAs", "face": "110", "method": "VASP. Each layer is strained to the substrate's lattice and relaxed in r²SCAN+rVV10. Its band edges are HSE06's, plus the shift that spin–orbit coupling gives the valence edge in r²SCAN. A superlattice of the two, relaxed in r²SCAN, lines them up. An alloy's conduction edge is the centre of its lowest unfolded valley. Its valence edge comes from the centre of its cell's three top levels, split again by the standard three-band formula, with its parents' calculated splitting under this strain and the cell's own strength of spin–orbit coupling.", "check_against_measurements": {"summary": "Against 14 measured junctions between families, the barrier for holes missed by 0.38 eV on average and by up to 0.75. Ten have germanium or its tin alloy as one side, six of them from one laboratory, and all ten steps came out too large in size. Only two join a III–V to a II–VI, and both came out about 0.2 eV too small. The other two, with silicon and copper chloride, came out 0.6 eV too small, and silicon-rich layers were left out of these rules after that was seen. Ten were measured on (001), where the offset depends on the interface's make-up, and all were calculated on (110). Barriers for electrons missed by 0.34 on average, their changes were no better than predicting none, and the gaps weren't scored.", "properties": {"barrier for holes": {"bar": "missed, with values 0.38 eV off on average against a bar of 0.34, though its error in a change is 0.17 where predicting no change has 0.49", "least_change_taken_as_resolved": "0.65 eV"}}, "failed": {"barrier for electrons": "an error in a change of 0.34 eV, against a bar of 0.17 and 0.33 for predicting no change"}}, "limits": "The atoms are at rest and the interfaces abrupt. Each layer is taken as coherent and uniform, whether or not it could be grown so. This method's gaps are mostly too small, by up to about 0.3 eV in cubic III–V compounds, 0.5 in cubic II–VI ones and 0.9 in ZnO, so it can close a narrow gap that is really open. Real interfaces between families mix and dope each other, which is left out. Against the centre of the top levels in cells of 256 atoms, in r²SCAN without spin–orbit coupling, an alloy's valence edge was mostly within 0.04 eV, but up to 0.12 too low in alloys of very unlike anions, whose highest, partly localised level lay up to 0.18 above it. The small cell also mixes the valleys, so the conduction edge can lie 0.3 eV above the cell's lowest level, and is then uncertain by about 0.1.", "definition": "A barrier is the step in energy that a carrier meets in passing from the first layer into the second, as the mean of the superlattice's two interfaces. For electrons it is the second layer's conduction edge less the first's, and for holes the first layer's valence edge less the second's.", "barriers_eV": {"HSE06": {"electrons": 0.019, "holes": -1.291}, "HSE06 with spin–orbit coupling": {"electrons": 0.019, "holes": -1.294}}, "alignment_as_calculated": "of type II, with electrons in the first layer and holes in the second, whose edges lie 0.69 eV apart, though its smaller barrier is near enough to zero for the method's error to change the type", "first_layer": {"material": "AlAs0.9375P0.0625", "cell": "one special quasirandom structure of 32 atoms", "unstrained_a_by_Vegards_law_A": 5.653, "mean_strain_in_plane_percent": -0.04, "strain_along_growth_axis_percent": 0.01, "mean_tensile_stress_in_plane_GPa": -0.1, "mean_bond_lengths_A": {"Al–As": 2.451, "Al–P": 2.391}, "band_gap_eV": {"HSE06": 2.078, "HSE06 with spin–orbit coupling": 1.986}, "HSE06_valleys_above_conduction_edge_eV": {"X": [0.0, 0.0, 0.0], "Δ": [0.15, 0.15, 0.15], "L": [0.85, 0.85, 0.85, 0.85], "Γ": [0.89]}, "splitting_of_top_two_valence_bands_from_its_parents_under_this_strain_eV": 0.003, "small_cells_own_highest_level_above_the_valence_edge_eV": -0.0, "structure_before_relaxing": {"cell_A": [[7.992, 0.0, 0.0], [0.0, 11.302, 0.0], [0.0, 0.0, 7.996]], "symbols": ["Al", "As", "Al", "As", "Al", "As", "Al", "As", "Al", "As", "Al", "As", "Al", "As", "Al", "As", "Al", "As", "Al", "As", "Al", "As", "Al", "As", "Al", "As", "Al", "As", "Al", "As", "Al", "P"], "positions_A": [[0.0, 0.0, 1.0], [0.0, 1.413, 2.999], [1.998, 2.826, 2.999], [1.998, 4.238, 1.0], [0.0, 0.0, 4.998], [0.0, 1.413, 6.997], [1.998, 2.826, 6.997], [1.998, 4.238, 4.998], [0.0, 5.651, 1.0], [0.0, 7.064, 2.999], [1.998, 8.476, 2.999], [1.998, 9.889, 1.0], [0.0, 5.651, 4.998], [0.0, 7.064, 6.997], [1.998, 8.476, 6.997], [1.998, 9.889, 4.998], [3.996, 0.0, 1.0], [3.996, 1.413, 2.999], [5.994, 2.826, 2.999], [5.994, 4.238, 1.0], [3.996, 0.0, 4.998], [3.996, 1.413, 6.997], [5.994, 2.826, 6.997], [5.994, 4.238, 4.998], [3.996, 5.651, 1.0], [3.996, 7.064, 2.999], [5.994, 8.476, 2.999], [5.994, 9.889, 1.0], [3.996, 5.651, 4.998], [3.996, 7.064, 6.997], [5.994, 8.476, 6.997], [5.994, 9.889, 4.998]]}, "structure_after_relaxing": {"cell_A": [[7.992, 0.0, 0.0], [0.0, 11.302, 0.0], [0.0, 0.0, 7.995]], "symbols": ["Al", "As", "Al", "As", "Al", "As", "Al", "As", "Al", "As", "Al", "As", "Al", "As", "Al", "As", "Al", "As", "Al", "As", "Al", "As", "Al", "As", "Al", "As", "Al", "As", "Al", "As", "Al", "P"], "positions_A": [[-0.003, -0.0, 0.999], [-0.007, 1.399, 3.007], [1.998, 2.814, 3.005], [1.998, 4.238, 0.999], [-0.043, -0.037, 4.997], [-0.007, 1.399, 6.987], [1.998, 2.814, 6.989], [1.998, 4.238, 4.997], [-0.006, 5.663, 0.999], [-0.009, 7.077, 3.005], [1.998, 8.477, 3.001], [1.998, 9.889, 0.999], [0.0, 5.653, 4.997], [-0.009, 7.077, 6.989], [1.998, 8.477, 6.993], [1.998, 9.892, 4.997], [3.999, -0.0, 0.999], [4.003, 1.399, 3.007], [5.994, 2.823, 2.998], [5.994, 4.239, 0.999], [4.039, -0.037, 4.997], [4.003, 1.399, 6.987], [5.994, 2.823, 6.996], [5.994, 4.238, 4.997], [4.002, 5.663, 0.999], [4.005, 7.077, 3.005], [5.994, 8.513, 3.041], [5.994, 9.886, 0.999], [3.996, 5.653, 4.997], [4.005, 7.077, 6.989], [5.994, 8.513, 6.953], [5.994, 9.889, 4.997]]}}, "second_layer": {"material": "Ge", "cell": "four atoms", "unstrained_a_by_Vegards_law_A": 5.65, "mean_strain_in_plane_percent": 0.02, "strain_along_growth_axis_percent": 0.04, "mean_tensile_stress_in_plane_GPa": -0.0, "mean_bond_lengths_A": {"Ge–Ge": 2.447}, "band_gap_eV": {"HSE06": 0.806, "HSE06 with spin–orbit coupling": 0.711}, "HSE06_valleys_above_conduction_edge_eV": {"L": [0.0, 0.0, -0.0, -0.0], "Γ": [0.08], "Δ": [0.24, 0.24, 0.24], "X": [0.44, 0.44, 0.44]}, "r2SCAN_splitting_of_top_two_valence_bands_eV": 0.002, "structure_before_relaxing": {"cell_A": [[3.996, 0.0, 0.0], [0.0, 5.651, 0.0], [0.0, 0.0, 3.995]], "symbols": ["Ge", "Ge", "Ge", "Ge"], "positions_A": [[0.0, 0.0, 0.999], [0.0, 1.413, 2.996], [1.998, 2.826, 2.996], [1.998, 4.238, 0.999]]}, "structure_after_relaxing": {"cell_A": [[3.996, 0.0, 0.0], [0.0, 5.651, 0.0], [0.0, 0.0, 3.997]], "symbols": ["Ge", "Ge", "Ge", "Ge"], "positions_A": [[0.0, 0.0, 0.999], [-0.0, 1.413, 2.998], [1.998, 2.826, 2.998], [1.998, 4.238, 0.999]]}}, "superlattice_before_relaxing": {"cell_A": [[7.992, 0.0, 0.0], [0.0, 11.302, 0.0], [0.0, 0.0, 31.978]], "symbols": ["Al", "As", "Al", "As", "Al", "As", "Al", "As", "Al", "As", "Al", "As", "Al", "As", "Al", "As", "Al", "As", "Al", "As", "Al", "As", "Al", "As", "Al", "As", "Al", "As", "Al", "As", "Al", "P", "Al", "As", "Al", "As", "Al", "As", "Al", "As", "Al", "As", "Al", "As", "Al", "As", "Al", "As", "Al", "As", "Al", "As", "Al", "As", "Al", "As", "Al", "As", "Al", "As", "Al", "As", "Al", "P", "Ge", "Ge", "Ge", "Ge", "Ge", "Ge", "Ge", "Ge", "Ge", "Ge", "Ge", "Ge", "Ge", "Ge", "Ge", "Ge", "Ge", "Ge", "Ge", "Ge", "Ge", "Ge", "Ge", "Ge", "Ge", "Ge", "Ge", "Ge", "Ge", "Ge", "Ge", "Ge", "Ge", "Ge", "Ge", "Ge", "Ge", "Ge", "Ge", "Ge", "Ge", "Ge", "Ge", "Ge", "Ge", "Ge", "Ge", "Ge", "Ge", "Ge", "Ge", "Ge", "Ge", "Ge", "Ge", "Ge", "Ge", "Ge", "Ge", "Ge", "Ge", "Ge", "Ge", "Ge"], "positions_A": [[7.989, 11.302, 0.999], [7.985, 1.399, 3.007], [1.998, 2.814, 3.005], [1.998, 4.238, 0.999], [7.949, 11.265, 4.997], [7.985, 1.399, 6.987], [1.998, 2.814, 6.989], [1.998, 4.238, 4.997], [7.985, 5.663, 0.999], [7.983, 7.077, 3.005], [1.998, 8.477, 3.001], [1.998, 9.889, 0.999], [0.0, 5.653, 4.997], [7.983, 7.077, 6.989], [1.998, 8.477, 6.993], [1.998, 9.892, 4.997], [3.999, 11.302, 0.999], [4.003, 1.399, 3.007], [5.994, 2.823, 2.998], [5.994, 4.239, 0.999], [4.039, 11.265, 4.997], [4.003, 1.399, 6.987], [5.994, 2.823, 6.996], [5.994, 4.238, 4.997], [4.002, 5.663, 0.999], [4.005, 7.077, 3.005], [5.994, 8.513, 3.041], [5.994, 9.886, 0.999], [3.996, 5.653, 4.997], [4.005, 7.077, 6.989], [5.994, 8.513, 6.953], [5.994, 9.889, 4.997], [7.989, 11.302, 8.994], [7.985, 1.399, 11.002], [1.998, 2.814, 11.0], [1.998, 4.238, 8.994], [7.949, 11.265, 12.992], [7.985, 1.399, 14.982], [1.998, 2.814, 14.984], [1.998, 4.238, 12.992], [7.985, 5.663, 8.994], [7.983, 7.077, 11.0], [1.998, 8.477, 10.996], [1.998, 9.889, 8.994], [0.0, 5.653, 12.992], [7.983, 7.077, 14.984], [1.998, 8.477, 14.988], [1.998, 9.892, 12.992], [3.999, 11.302, 8.994], [4.003, 1.399, 11.002], [5.994, 2.823, 10.993], [5.994, 4.239, 8.994], [4.039, 11.265, 12.992], [4.003, 1.399, 14.982], [5.994, 2.823, 14.991], [5.994, 4.238, 12.992], [4.002, 5.663, 8.994], [4.005, 7.077, 11.0], [5.994, 8.513, 11.036], [5.994, 9.886, 8.994], [3.996, 5.653, 12.992], [4.005, 7.077, 14.984], [5.994, 8.513, 14.948], [5.994, 9.889, 12.992], [0.0, 0.0, 16.989], [0.0, 1.413, 18.988], [1.998, 2.826, 18.988], [1.998, 4.238, 16.989], [0.0, 0.0, 20.986], [0.0, 1.413, 22.985], [1.998, 2.826, 22.985], [1.998, 4.238, 20.986], [0.0, 0.0, 24.983], [0.0, 1.413, 26.981], [1.998, 2.826, 26.981], [1.998, 4.238, 24.983], [0.0, 0.0, 28.98], [0.0, 1.413, 30.978], [1.998, 2.826, 30.978], [1.998, 4.238, 28.98], [0.0, 5.651, 16.989], [0.0, 7.064, 18.988], [1.998, 8.477, 18.988], [1.998, 9.889, 16.989], [0.0, 5.651, 20.986], [0.0, 7.064, 22.985], [1.998, 8.477, 22.985], [1.998, 9.889, 20.986], [0.0, 5.651, 24.983], [0.0, 7.064, 26.981], [1.998, 8.477, 26.981], [1.998, 9.889, 24.983], [0.0, 5.651, 28.98], [0.0, 7.064, 30.978], [1.998, 8.477, 30.978], [1.998, 9.889, 28.98], [3.996, 0.0, 16.989], [3.996, 1.413, 18.988], [5.994, 2.826, 18.988], [5.994, 4.238, 16.989], [3.996, 0.0, 20.986], [3.996, 1.413, 22.985], [5.994, 2.826, 22.985], [5.994, 4.238, 20.986], [3.996, 0.0, 24.983], [3.996, 1.413, 26.981], [5.994, 2.826, 26.981], [5.994, 4.238, 24.983], [3.996, 0.0, 28.98], [3.996, 1.413, 30.978], [5.994, 2.826, 30.978], [5.994, 4.238, 28.98], [3.996, 5.651, 16.989], [3.996, 7.064, 18.988], [5.994, 8.477, 18.988], [5.994, 9.889, 16.989], [3.996, 5.651, 20.986], [3.996, 7.064, 22.985], [5.994, 8.477, 22.985], [5.994, 9.889, 20.986], [3.996, 5.651, 24.983], [3.996, 7.064, 26.981], [5.994, 8.477, 26.981], [5.994, 9.889, 24.983], [3.996, 5.651, 28.98], [3.996, 7.064, 30.978], [5.994, 8.477, 30.978], [5.994, 9.889, 28.98]]}, "superlattice_after_relaxing": {"cell_A": [[7.992, 0.0, 0.0], [0.0, 11.302, 0.0], [0.0, 0.0, 31.978]], "symbols": ["Al", "As", "Al", "As", "Al", "As", "Al", "As", "Al", "As", "Al", "As", "Al", "As", "Al", "As", "Al", "As", "Al", "As", "Al", "As", "Al", "As", "Al", "As", "Al", "As", "Al", "As", "Al", "P", "Al", "As", "Al", "As", "Al", "As", "Al", "As", "Al", "As", "Al", "As", "Al", "As", "Al", "As", "Al", "As", "Al", "As", "Al", "As", "Al", "As", "Al", "As", "Al", "As", "Al", "As", "Al", "P", "Ge", "Ge", "Ge", "Ge", "Ge", "Ge", "Ge", "Ge", "Ge", "Ge", "Ge", "Ge", "Ge", "Ge", "Ge", "Ge", "Ge", "Ge", "Ge", "Ge", "Ge", "Ge", "Ge", "Ge", "Ge", "Ge", "Ge", "Ge", "Ge", "Ge", "Ge", "Ge", "Ge", "Ge", "Ge", "Ge", "Ge", "Ge", "Ge", "Ge", "Ge", "Ge", "Ge", "Ge", "Ge", "Ge", "Ge", "Ge", "Ge", "Ge", "Ge", "Ge", "Ge", "Ge", "Ge", "Ge", "Ge", "Ge", "Ge", "Ge", "Ge", "Ge", "Ge", "Ge"], "positions_A": [[7.991, 11.26, 1.0], [7.984, 1.311, 3.039], [1.998, 2.715, 3.019], [1.998, 4.18, 1.04], [7.949, 11.182, 5.019], [7.985, 1.322, 6.999], [1.998, 2.734, 6.987], [1.998, 4.157, 4.997], [7.989, 5.613, 1.011], [7.982, 6.994, 3.037], [1.998, 8.385, 3.009], [1.998, 9.834, 1.022], [0.0, 5.57, 5.017], [7.983, 6.996, 7.002], [1.998, 8.396, 6.99], [1.998, 9.812, 4.997], [3.997, 11.26, 1.0], [4.004, 1.311, 3.039], [5.994, 2.729, 3.005], [5.994, 4.182, 1.024], [4.039, 11.182, 5.019], [4.002, 1.322, 6.999], [5.994, 2.743, 6.992], [5.994, 4.158, 4.995], [3.998, 5.613, 1.011], [4.006, 6.994, 3.037], [5.994, 8.425, 3.062], [5.994, 9.835, 1.04], [3.996, 5.57, 5.017], [4.004, 6.996, 7.002], [5.994, 8.429, 6.956], [5.994, 9.809, 5.009], [7.989, 11.221, 9.0], [7.986, 1.321, 11.005], [1.998, 2.732, 10.981], [1.998, 4.159, 8.985], [7.948, 11.172, 12.984], [7.984, 1.339, 14.959], [1.998, 2.763, 14.978], [1.998, 4.152, 12.963], [7.986, 5.58, 9.0], [7.983, 6.995, 11.002], [1.998, 8.393, 10.978], [1.998, 9.81, 8.985], [-0.0, 5.56, 12.986], [7.983, 7.021, 14.958], [1.998, 8.433, 14.987], [1.998, 9.807, 12.964], [3.998, 11.221, 9.0], [4.002, 1.321, 11.005], [5.994, 2.741, 10.976], [5.994, 4.16, 8.985], [4.039, 11.172, 12.984], [4.004, 1.339, 14.959], [5.994, 2.777, 14.991], [5.994, 4.152, 12.965], [4.002, 5.58, 9.0], [4.004, 6.995, 11.002], [5.994, 8.428, 11.014], [5.994, 9.808, 8.985], [3.996, 5.56, 12.986], [4.004, 7.021, 14.958], [5.994, 8.473, 14.933], [5.994, 9.805, 12.953], [-0.001, 0.02, 17.04], [0.001, 1.517, 18.979], [1.998, 2.933, 18.987], [1.998, 4.262, 16.935], [0.0, 0.089, 20.973], [-0.0, 1.499, 22.976], [1.998, 2.913, 22.989], [1.998, 4.326, 20.993], [0.0, 0.088, 24.975], [-0.0, 1.5, 26.972], [1.998, 2.914, 26.991], [1.998, 4.325, 24.989], [0.0, 0.103, 28.975], [0.001, 1.442, 31.016], [1.998, 2.854, 30.934], [1.998, 4.342, 28.987], [-0.003, 5.677, 17.029], [0.001, 7.162, 18.978], [1.998, 8.577, 18.993], [1.998, 9.914, 16.952], [-0.0, 5.739, 20.975], [-0.0, 7.151, 22.975], [1.998, 8.565, 22.99], [1.998, 9.976, 20.994], [-0.0, 5.74, 24.975], [-0.0, 7.152, 26.972], [1.998, 8.566, 26.99], [1.998, 9.976, 24.989], [-0.0, 5.754, 28.973], [0.002, 7.087, 31.018], [1.998, 8.498, 30.928], [1.998, 9.991, 28.985], [3.997, 0.02, 17.04], [3.995, 1.517, 18.979], [5.994, 2.929, 18.993], [5.994, 4.264, 16.95], [3.996, 0.089, 20.973], [3.996, 1.499, 22.976], [5.994, 2.913, 22.991], [5.994, 4.326, 20.995], [3.996, 0.088, 24.975], [3.996, 1.5, 26.972], [5.994, 2.914, 26.99], [5.994, 4.325, 24.989], [3.995, 0.103, 28.975], [3.995, 1.442, 31.016], [5.994, 2.849, 30.927], [5.994, 4.341, 28.984], [3.999, 5.677, 17.029], [3.995, 7.162, 18.978], [5.994, 8.574, 18.979], [5.994, 9.914, 16.935], [3.996, 5.739, 20.975], [3.996, 7.151, 22.975], [5.994, 8.566, 22.986], [5.994, 9.976, 20.984], [3.996, 5.74, 24.975], [3.996, 7.152, 26.972], [5.994, 8.567, 26.994], [5.994, 9.976, 24.989], [3.996, 5.754, 28.973], [3.994, 7.087, 31.018], [5.994, 8.496, 30.942], [5.994, 9.99, 28.994]]}, "run_times": ["r²SCAN+rVV10 relaxation of a strained layer in VASP, 2 runs (4 to 32 atoms): 121 to 676 s each on 16 vCPUs (AMD EPYC).", "r²SCAN and HSE06 levels of a strained layer in VASP, 2 runs (4 to 32 atoms): 413 to 431 s each on 16 vCPUs (AMD EPYC).", "r²SCAN levels of a strained layer, without and with spin–orbit coupling, in VASP, 2 runs (4 to 32 atoms): 45 to 351 s each on 16 vCPUs (AMD EPYC).", "r²SCAN relaxation of the superlattice in VASP (128 atoms): 1,318 s on 60 vCPUs (AMD EPYC)."]}